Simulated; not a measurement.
{"formula": "C6H8MnN10O2", "space_group": "Aea2", "property": "orbital make-up of the electronic states", "method": {"name": "r²SCAN+rVV10, with Löwdin's projections of the states", "program": "our DFT code", "known_error": "In our tests on 61 crystals, our DFT code and VASP agreed within 0.05 eV on a centre and 1 point on a share nine times in ten, but another choice of orbitals often changes a share by 10 to 60% of itself, and typically moves a centre by 0.1 eV, or by 0.3 for an early metal's d and 0.7 for a metal's p."}, "notes": ["Our DFT code projects the states on free atoms' orbitals, made orthogonal by Löwdin's method, and our own script averages over energy, so counts and shares are approximate.", "A shell's centre is the mean energy of the middle 80% of its filled states, over all its element's atoms, and its marks are the means around their 10% and 90% points. Its count includes its share of the bonds, so a formally empty shell has one too.", "What a shell has below the lowest energy that is counted, as in the 2s bands of N, O and F, is left out, so its count can be short.", "Energies are from the valence-band top, and states are counted down to −12 eV. A shell may have gaps between its marks, so its centre is a mean and needn't be a level. Weight in a distant band can pull a mark far out, and the centre too.", "The shares of the highest filled and the lowest empty state are means over any states that are degenerate with them. Those within 0.3 eV can differ, since a flatter band nearby can outweigh that state.", "The rest of the states lies in shells that aren't named, such as most elements' outer s, or in no orbital, as between the atoms. Most metals' empty p shells aren't projected on, so their neighbours' counts and shares take in part of that weight.", "The remaining notes are on the crystal's structure and ground state.", "Without a U, the gap in r²SCAN+rVV10 of a compound with moments on an open d shell can be several times too narrow.", "r²SCAN+rVV10 can choose the wrong magnetic order, or give one to a crystal that really has none."], "values": {"filled_shells": {"Mn 3d": {"electrons_per_atom": 5.2, "centre_eV": -1.82, "lower_mark_eV": -4.8, "upper_mark_eV": -0.1}, "C 2p": {"electrons_per_atom": 2.2, "centre_eV": -6.43, "lower_mark_eV": -9.0, "upper_mark_eV": -3.4}, "O 2p": {"electrons_per_atom": 4.7, "centre_eV": -5.11, "lower_mark_eV": -8.8, "upper_mark_eV": -2.3}, "N 2p": {"electrons_per_atom": 3.1, "centre_eV": -5.24, "lower_mark_eV": -9.7, "upper_mark_eV": -2.4}, "H 1s": {"electrons_per_atom": 0.6, "centre_eV": -6.62, "lower_mark_eV": -9.9, "upper_mark_eV": -4.8}}, "shares_within_0.3_eV_of_the_valence_band_top_percent": {"Mn 3d": 64, "N 2p": 17, "O 2p": 7, "C 2p": 2, "the rest": 9}, "shares_within_0.3_eV_of_the_conduction_band_bottom_percent": {"N 2p": 50, "Mn 3d": 27, "C 2p": 14, "O 2p": 4, "H 1s": 1, "the rest": 4}, "shares_of_the_highest_filled_state_percent": {"Mn 3d": 63, "N 2p": 24, "C 2p": 1, "the rest": 12}, "shares_of_the_lowest_empty_state_percent": {"N 2p": 53, "Mn 3d": 24, "C 2p": 14, "O 2p": 4, "H 1s": 1, "the rest": 4}}, "structure": {"cell": {"a": 9.486, "b": 12.083, "c": 8.851}, "sites": [["Mn", "4a", 0, 0, 0.0031], ["C", "8b", 0.0085, 0.1379, 0.4937], ["C", "8b", 0.0331, 0.2488, 0.5613], ["C", "8b", 0.2062, 0.3525, 0.7053], ["O", "8b", 0.0447, 0.1713, 0.0331], ["N", "8b", 0.1482, 0.2561, 0.651], ["N", "8b", 0.1672, 0.4555, 0.6681], ["N", "8b", 0.1575, 0.4592, 0.3218], ["N", "8b", 0.1856, 0.3517, 0.3007], ["N", "8b", 0.2439, 0.0215, 0.7441], ["H", "8b", 0.0526, 0.1397, 0.3794], ["H", "8b", 0.0622, 0.0734, 0.5569], ["H", "8b", 0.1039, 0.3786, -0.014], ["H", "8b", 0.1994, 0.1844, 0.6798]], "relaxed_in": "r²SCAN+rVV10", "starting_structure": "a measured one from the Crystallography Open Database"}, "ground_state": {"method": "r²SCAN+rVV10", "program": "our DFT code", "energy_above_hull_meV_per_atom": 203, "magnetic_order": "antiferromagnetic"}, "notes_on_the_results": {"notes": ["The remaining notes are on the crystal's structure and ground state.", "In rougher runs, whose k-points may differ, another magnetic order has nearly the lowest one's energy, and a gap in r²SCAN+rVV10 that is about 0.3 eV narrower."]}, "run_times": {"this_property": ["Our DFT code, r²SCAN+rVV10 single point with density of states (54 atoms, 48 k-points, 384-point k-mesh for the density of states, spin-polarised): 5.7 min on 16 vCPUs (AMD EPYC)."]}}